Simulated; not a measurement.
{"formula": "NaAuI2", "space_group": "R-3m", "property": "Bader charges", "method": {"name": "r²SCAN+rVV10, with Bader's analysis of the density", "program": "our DFT code", "known_error": "In our tests on over 100 crystals, our DFT code's and VASP's mean charges of an element differed by 0.01 e in the median, and by about 0.3 e at most, in perchlorates, where our DFT code's match a calculation with all the electrons."}, "notes": ["A Bader charge is not an oxidation state: in a salt it's usually smaller, and in an alloy it also counts how the atoms share the space.", "Our own script averages the atoms' charges, and gives any maximum of the density on a bond between two like atoms of a non-metal or metalloid to those atoms.", "The values leave out spin–orbit coupling.", "The remaining notes are on the crystal's structure and ground state.", "In our tests on compounds of Rh, Ir, Pd, Pt or Au with oxygen or a halogen, the gap in r²SCAN+rVV10 was typically 30 to 50% narrower than HSE06's, which may itself be too wide.", "With spin–orbit coupling a gap in r²SCAN+rVV10 is usually too narrow, so it needn't be nearer the real one than the gap without."], "structure": {"cell": {"a": 4.64, "c": 25.217}, "sites": [["Na", "3a", 0, 0, 0], ["Au", "3b", 0, 0, 0.5], ["I", "6c", 0, 0, 0.3988]], "relaxed_in": "r²SCAN+rVV10", "starting_structure": "a calculated one from the Alexandria database"}, "values": {"mean_charges_e": {"Na": 0.86, "Au": 0.03, "I": -0.45}, "mean_basin_volumes_Å3": {"Na": 9.9, "Au": 42.0, "I": 51.3}}, "ground_state": {"method": "r²SCAN+rVV10", "program": "our DFT code", "energy_above_hull_meV_per_atom": 126, "magnetic_order": "none"}, "run_times": {"this_property": ["Our DFT code, r²SCAN+rVV10 single point with Bader charges (4 atoms, 256 k-points): 14 s on 4 vCPUs (Intel Xeon)."]}}